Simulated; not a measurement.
{"formula": "Sr2MgIn3Al4", "space_group": "P-4m2", "property": "plasma frequency and Fermi velocity", "method": {"name": "r²SCAN", "program": "The DFT code and BoltzTraP2 26.3.1", "known_error": "In our tests on 28 metals, its plasma frequencies missed the measured ones by 13% in the median and were mostly too high, most of all in the magnets Fe and FeSn, at 1.7 and 2.6 times the measured."}, "notes": ["BoltzTraP2 interpolated the bands from 9912 irreducible k-points. The sums over the Fermi surface are at 300 K, without spin–orbit coupling. The plasma frequency is Drude's, unscreened. All electrons are taken to have one mean free path λ, which isn't calculated. Correlations that make electrons heavier are left out."], "structure": {"cell": {"a": 4.596, "c": 11.861}, "sites": [["Sr", "2g", 0, 0.5, 0.2538], ["Mg", "1a", 0, 0, 0], ["In", "1b", 0.5, 0.5, 0], ["In", "2g", 0, 0.5, 0.6349], ["Al", "1c", 0.5, 0.5, 0.5], ["Al", "1d", 0, 0, 0.5], ["Al", "2g", 0, 0.5, 0.8617]], "relaxed_in": "r²SCAN", "starting_structure": "a calculated one from the Alexandria database"}, "values": {"plasma_frequency_eV": 3.75, "rms_fermi_velocity_1e5_m_per_s": 8.06, "resistivity_times_mean_free_path_1e-16_ohm_m2": 29.7, "lowest_plasma_frequency_eV": 1.67, "highest_plasma_frequency_eV": 4.43, "resistivity_times_mean_free_path_along_best_axis_1e-16_ohm_m2": 21.6, "resistivity_times_mean_free_path_along_worst_axis_1e-16_ohm_m2": 116}, "ground_state": {"method": "r²SCAN", "program": "dft", "energy_above_hull_meV_per_atom": 53, "magnetic_order": "none"}, "notes_on_the_results": {"notes": ["The plasma frequency is 4.43 eV in the ab plane and 1.67 along c, with a root mean square of 3.75. On their own k-mesh, these sums have 0.21 states per eV and atom at the Fermi level.", "The resistivity times λ is 21.6 × 10⁻¹⁶ Ω m² in the ab plane and 116 along c, with a harmonic mean of 29.7."]}, "run_times": {"this_property": ["r²SCAN single point with band energies (10 atoms, 196 k-points, bands at 40 k-points): 19 s on 4 vCPUs (AMD EPYC).", "r²SCAN single point with band energies, 16 runs (10 atoms, 196 k-points): from 10 s (bands at 92 k-points) to 1.9 min (bands at 2,478 k-points) on 16 vCPUs (AMD EPYC), summing to 11 min.", "BoltzTraP2, band interpolation and Boltzmann transport, 5 runs (10 atoms, 5 bands): from 4 s (40 irreducible k-points) to 15 s (1,350 irreducible k-points) on 4 vCPUs (AMD EPYC), summing to 34 s.", "BoltzTraP2, band interpolation and Boltzmann transport, 2 runs (10 atoms, 5 bands): 76 s (3,696 irreducible k-points) and 9.5 min (9,912 irreducible k-points) on 32 vCPUs (AMD EPYC).", "Together these used 8.7 vCPU-hours."]}}